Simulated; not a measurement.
{"formula": "Fe2Ni9Ga", "space_group": "P4/mmm", "property": "orbital make-up of the electronic states", "method": {"name": "r²SCAN, with Löwdin's projections of the states", "program": "our DFT code", "known_error": "In our tests on 61 crystals, our DFT code and VASP agreed within 0.05 eV on a centre and 1 point on a share nine times in ten, but another choice of orbitals often changes a share by 10 to 60% of itself, and typically moves a centre by 0.1 eV, or by 0.3 for an early metal's d and 0.7 for a metal's p."}, "notes": ["Our DFT code projects the states on free atoms' orbitals, made orthogonal by Löwdin's method, and our own script averages over energy, so counts and shares are approximate.", "A shell's centre is the mean energy of the middle 80% of its filled states, over all its element's atoms, and its marks are the means around their 10% and 90% points. Its count includes its share of the bonds, so a formally empty shell has one too.", "Energies are from the Fermi level, and states are counted down to −12 eV, or −17 for Ga 4s and Ga 4p. A shell may have gaps between its marks, so its centre is a mean and needn't be a level. Weight in a distant band can pull a mark far out, and the centre too.", "Densities of states are of both spins, and are converged to about 5%, except beside narrow peaks and in dips. Those at the Fermi level are averaged over about 0.1 eV, so beside a steep edge they take in its tail.", "The rest of the states lies in shells that aren't named, such as most elements' outer s, or in no orbital, as between the atoms. Most metals' empty p shells aren't projected on, so their neighbours' counts and shares take in part of that weight.", "The remaining notes are on the crystal's structure and ground state.", "r²SCAN can give a metal moments that are too large, or that the real one lacks, and can choose the wrong order."], "structure": {"cell": {"a": 3.524, "c": 10.558}, "sites": [["Fe", "2g", 0, 0, 0.3335], ["Ni", "1c", 0.5, 0.5, 0], ["Ni", "2e", 0, 0.5, 0.5], ["Ni", "2h", 0.5, 0.5, 0.3344], ["Ni", "4i", 0, 0.5, 0.1701], ["Ga", "1a", 0, 0, 0]], "relaxed_in": "r²SCAN", "starting_structure": "a calculated one from the Alexandria database"}, "values": {"filled_shells": {"Fe 3d": {"electrons_per_atom": 6.6, "centre_eV": -3.75, "lower_mark_eV": -5.5, "upper_mark_eV": -1.4}, "Ni 3d": {"electrons_per_atom": 8.8, "centre_eV": -2.34, "lower_mark_eV": -4.3, "upper_mark_eV": -0.9}, "Ga 4s": {"electrons_per_atom": 1.3, "centre_eV": -7.62, "lower_mark_eV": -10.1, "upper_mark_eV": -2.5}, "Ga 4p": {"electrons_per_atom": 2.6, "centre_eV": -4.42, "lower_mark_eV": -7.5, "upper_mark_eV": -1.6}}, "states_at_the_fermi_level_per_eV_per_atom": 0.49, "mean_states_per_eV_per_atom_in_ranges_from_the_fermi_level": {"−1.5 to 0 eV": 1.4, "−0.3 to 0 eV": 0.45, "0 to 0.3 eV": 0.61, "0 to 1.5 eV": 0.79}, "shares_at_the_fermi_level_percent": {"Ni 3d": 78, "Fe 3d": 6, "Ga 4p": 3, "Ga 4s": 1, "the rest": 13}, "states_at_the_fermi_level_per_eV_per_atom_of_its_element": {"Fe 3d": 0.17, "Ni 3d": 0.5, "Ga 4s": 0.051, "Ga 4p": 0.18}}, "ground_state": {"method": "r²SCAN", "program": "our DFT code", "energy_above_hull_meV_per_atom": 0, "magnetic_order": "ferromagnetic"}, "notes_on_the_results": {"notes": ["Within 1.5 eV of the Fermi level the density of states, per eV and atom and averaged over about 0.1 eV, is highest (3.11) at the lower end of that range. Within 1.5 eV of the Fermi level it is lowest (0.43) at the upper end of that range."]}, "run_times": {"this_property": ["Our DFT code, r²SCAN single point with density of states (12 atoms, 400 k-points, 2,527-point k-mesh for the density of states, spin-polarised): 51 s on 16 vCPUs (AMD EPYC)."]}}